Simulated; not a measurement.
{"formula": "BaAlTaO5", "space_group": "C2/c", "property": "refractive index and optical absorption", "method": {"name": "r²SCAN by independent particles, moved to HSE06's gap, without excitons, local fields, phonons or spin–orbit coupling", "program": "dft", "known_error": "In our tests on 54 crystals with direct gaps over 1.2 eV, it missed the refractive index measured below the gap by 3% on average, while Abbe numbers were about a quarter too high, and absorption near the edge was often only half the measured."}, "notes": ["The onsets share the error of HSE06's gap. In our tests on 35 oxides of early transition metals to which it gave over 4 eV, HSE06's gap was always wider than the measured one, mostly an edge of absorption, by 1.0 eV on average.", "Coordinates of k are in the reciprocal axes of the conventional cell.", "The remaining notes are on the crystal's structure and ground state.", "In a wide-gap oxide of Ti, V, Nb, Ta, Mo or W, the gap in r²SCAN is typically 0 to 15% below the measured edge of absorption, by our tests."], "values": {"refractive_index_at_long_wavelengths": 1.91, "electronic_permittivity": 3.63, "refractive_index_at_589_nm": 1.94, "refractive_index_at_589_nm_by_polarisation": {"at 8° from a": 1.92, "along b": 1.94, "nearly perpendicular to the ab plane": 1.96}, "birefringence_at_long_wavelengths": 0.032, "birefringence_at_589_nm": 0.035, "abbe_number": 37, "onset_of_direct_absorption_at_1_per_μm_eV": 5.45, "onset_above_band_gap_eV": 0.19, "onset_of_direct_absorption_at_10_per_μm_eV": 5.78, "direct_absorption_at_589_nm_per_μm": 0, "efficiency_of_an_ideal_solar_cell_0.5_μm_thick_by_direct_absorption_percent": 0.0}, "structure": {"cell": {"a": 7.047, "b": 9.353, "c": 7.521, "beta": 114.51}, "sites": [["Ba", "4e", 0, 0.3323, 0.25], ["Al", "4e", 0, 0.6897, 0.25], ["Ta", "4a", 0, 0, 0], ["O", "4e", 0, 0.056, 0.25], ["O", "8f", 0.0854, 0.1986, 0.6051], ["O", "8f", 0.2043, 0.4282, 0.8985]], "relaxed_in": "r²SCAN", "starting_structure": "a calculated one from the Alexandria database"}, "ground_state": {"method": "r²SCAN", "program": "dft", "energy_above_hull_meV_per_atom": 39, "magnetic_order": "none"}, "notes_on_the_results": {"notes": ["Every transition is moved up by 1.07 eV, which makes the least direct gap 5.30 eV, as in HSE06. The band gap in HSE06 is 5.26 eV, and without phonons nothing is absorbed between the two.", "The transition across r²SCAN's least direct gap, at a point near k = (0.41, 0.01, −0.01), is forbidden or nearly so: its Kane energy 2|p|²/m is under 0.01 eV. The first transition at that point whose mean Kane energy is 1 eV or more lies 0.92 eV higher.", "Some polarisation reaches 1 per μm at 5.39 eV, and at 5.63 eV all of them do, a spread of 0.24 eV. The first polarisation lies nearly perpendicular to the bc plane and the last along b, 90° apart.", "Up to 12 eV, the mean ε₂, smoothed, has a peak of 5.4 at 6.4 eV.", "Spin–orbit coupling, which is left out, narrows the band gap by 0.06 eV, but hardly changes the least direct one."]}, "run_times": {"this_property": ["HSE06 single point with band energies (16 atoms, 24 k-points, bands at 6 k-points): 20 s on 16 vCPUs (AMD EPYC).", "r²SCAN single point with independent-particle optics, 2 runs (16 atoms, 84 k-points): 22 s (1 k-point for the optics, 49 empty bands) and 6.2 min (69 empty bands) on 4 vCPUs (AMD EPYC).", "Together these used 32 vCPU-minutes."]}}